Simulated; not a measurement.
{"formula": "Ca2GaBi4", "space_group": "I4/mmm", "property": "plasma frequency and Fermi velocity", "method": {"name": "r²SCAN+rVV10", "program": "The DFT code and BoltzTraP2 26.3.1", "known_error": "In our tests on 28 metals, its plasma frequencies missed the measured ones by 13% in the median and were mostly too high, most of all in the magnets Fe and FeSn, at 1.7 and 2.6 times the measured."}, "notes": ["BoltzTraP2 interpolated the bands from 641 irreducible k-points. The sums over the Fermi surface are at 300 K, without spin–orbit coupling. The plasma frequency is Drude's, unscreened. All electrons are taken to have one mean free path λ, which isn't calculated. Correlations that make electrons heavier are left out."], "values": {"plasma_frequency_eV": 5.92, "rms_fermi_velocity_1e5_m_per_s": 11.2, "resistivity_times_mean_free_path_1e-16_ohm_m2": 16.9, "lowest_plasma_frequency_eV": 2.98, "highest_plasma_frequency_eV": 6.94, "resistivity_times_mean_free_path_along_best_axis_1e-16_ohm_m2": 12.7, "resistivity_times_mean_free_path_along_worst_axis_1e-16_ohm_m2": 49.1}, "structure": {"cell": {"a": 6.673, "c": 9.61}, "sites": [["Ca", "4c", 0, 0.5, 0], ["Ga", "2a", 0, 0, 0], ["Bi", "8f", 0.25, 0.25, 0.25]], "relaxed_in": "r²SCAN+rVV10", "starting_structure": "a calculated one from the Alexandria database"}, "ground_state": {"method": "r²SCAN+rVV10", "program": "dft", "energy_above_hull_meV_per_atom": 87, "magnetic_order": "none"}, "notes_on_the_results": {"notes": ["The plasma frequency is 6.94 eV in the ab plane and 2.98 along c, with a root mean square of 5.92. On their own k-mesh, these sums have 0.33 states per eV and atom at the Fermi level.", "The resistivity times λ is 12.7 × 10⁻¹⁶ Ω m² in the ab plane and 49.1 along c, with a harmonic mean of 16.9."]}, "run_times": {"this_property": ["r²SCAN+rVV10 single point with band energies (7 atoms, 200 k-points, bands at 40 k-points): 18 s on 4 vCPUs (AMD EPYC).", "r²SCAN+rVV10 single point with band energies, 6 runs (7 atoms, 200 k-points): from 9 s (bands at 102 k-points) to 29 s (bands at 320 k-points) on 16 vCPUs, summing to 1.8 min.", "BoltzTraP2, band interpolation and Boltzmann transport, 4 runs (7 atoms, 5 bands): from 9 s (40 irreducible k-points) to 12 s (641 irreducible k-points) on 4 vCPUs (AMD EPYC), summing to 40 s.", "Together these used 32 vCPU-minutes."]}}